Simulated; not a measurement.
{"formula": "NaScV2O7", "space_group": "C2", "property": "electric field gradients and quadrupole couplings", "method": {"name": "r²SCAN", "program": "dft", "known_error": "In our tests on 74 crystals, 83 quadrupole couplings of various elements lay typically 10% from the measured ones, and within 25% four times in five, though small ones can be far off."}, "notes": ["The gradients are for atoms at rest. Vzz is the tensor's principal value of largest size. A coupling is the size of eQVzz/h, for the isotope's tabulated quadrupole moment Q (Stone, IAEA, INDC(NDS)-0833, 2021). A site's number counts its element's sites in the structure's order.", "The remaining notes are on the crystal's structure and ground state.", "In a chromate or an alkali metal's vanadate, the gap in r²SCAN can be too wide, as four were by 15 to 23% in our tests."], "caution": "Some of these results are doubtful; see the notes after them.", "values": {"sites": {"Na": {"Vzz_1e21_V_per_m2": 1.5, "asymmetry": 0.44, "Vzz_axis": "at 73° to its shortest bond (to O)", "isotope": "23Na", "quadrupole_coupling_size_MHz": 3.76, "highest_NQR_line_MHz": 1.94}, "Sc": {"Vzz_1e21_V_per_m2": 1.34, "asymmetry": 0.88, "isotope": "45Sc", "quadrupole_coupling_size_MHz": 7.15, "highest_NQR_line_MHz": 1.41}, "V": {"Vzz_1e21_V_per_m2": 3.65, "asymmetry": 0.55, "isotope": "51V", "quadrupole_coupling_size_MHz": 4.59, "highest_NQR_line_MHz": 0.953}, "O1": {"Vzz_1e21_V_per_m2": 3.94, "asymmetry": 0.36, "isotope": "17O", "quadrupole_coupling_size_MHz": 2.44, "highest_NQR_line_MHz": 0.714}, "O2": {"Vzz_1e21_V_per_m2": 2.28, "asymmetry": 0.47, "isotope": "17O", "quadrupole_coupling_size_MHz": 1.41, "highest_NQR_line_MHz": 0.408}, "O3": {"Vzz_1e21_V_per_m2": -2.58, "asymmetry": 0.62, "isotope": "17O", "quadrupole_coupling_size_MHz": 1.6, "highest_NQR_line_MHz": 0.45}, "O4": {"Vzz_1e21_V_per_m2": -2.49, "asymmetry": 0.73, "isotope": "17O", "quadrupole_coupling_size_MHz": 1.54, "highest_NQR_line_MHz": 0.427}}}, "structure": {"cell": {"a": 7.244, "b": 8.673, "c": 4.872, "beta": 103.15}, "sites": [["Na", "2a", 0, 0, 0], ["Sc", "2a", 0, 0.6136, 0], ["V", "4c", 0.2104, 0.2757, 0.4147], ["O", "2b", 0, 0.2032, 0.5], ["O", "4c", 0.1221, 0.7914, 0.2827], ["O", "4c", 0.1667, 0.4471, 0.2503], ["O", "4c", 0.2283, 0.6444, 0.8054]], "relaxed_in": "r²SCAN", "starting_structure": "a calculated one from the Open Quantum Materials Database"}, "ground_state": {"method": "r²SCAN", "program": "dft", "energy_above_hull_meV_per_atom": 0, "magnetic_order": "none"}, "notes_on_the_results": {"notes": ["Where the asymmetry is near 1, Vzz's sign and axis say little."]}, "run_times": {"this_property": ["r²SCAN single point with electric field gradients (11 atoms, 288 k-points): 40 s on 4 vCPUs (Intel Xeon)."]}}